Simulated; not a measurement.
{"series": "Hyperfine couplings: added H atoms in amorphous Ga–Zn oxide (Ga:Zn = 1:2)", "what_changes": "the site", "about": "These values are gathered from the members' own records, and the series may have further members that aren't given here. A pair of members is compared in the methods that have both. The methods disagree on it if two put it in opposite orders, each by more than any stated margin, and it's otherwise too close to tell if one is within that margin. Signs are counted likewise. A percentage is null where the mean size is within the margin. Agreement between methods doesn't show that they're right.", "quantities": [{"quantity": "the standard deviation of the whole ESR pattern at charge 0 (with a neutral H atom or a hole on O), in mT", "methods_and_checks": ["Plane-wave PAW DFT in VASP 6.6.1, with the potentials In_d, Ga_d_GW, Zn, O and H, at 450 eV, in a periodic amorphous cell of about 72 metal atoms, made self-consistent at the one k-point (¼, ¼, ¼). Each run begins with a rough one in PBEsol, which in a charged cell gives a BRMIX warning, as it starts from neutral atoms. Every run is a single point at a structure that r²SCAN relaxed in our DFT code, in a cell that a learned potential had quenched. A defect's structure is a minimum from a search about one site. It needn't be the lowest there, nor its charge the stable one. The cell has one defect for about 100 O, and a uniform background cancels any charge. Its O are matched to the perfect film's by the least movement, which also names any vacant site, and a distance from the defect is from the nearest of that site and its H. r²SCAN and LAK are meta-GGAs, and HSE06 is a screened hybrid. A hyperfine coupling, as ESR or ENDOR sees it, is between the cell's one unpaired electron and a nucleus, with the atoms at rest, scalar relativity and no spin–orbit coupling. It has an isotropic (Fermi contact) part and a dipolar one, and its principal values include both. The core's polarisation is included for O, and left out for the metals. The nuclear g-factors are 5.586 for ¹H, −0.758 for ¹⁷O, 1.231 for ¹¹⁵In, 1.344 for ⁶⁹Ga and 0.350 for ⁶⁷Zn, from PySCF's table. An atom's spin is that within its own sphere, so the atoms' spins add up to less than one, and H's small sphere holds only about 37% of a neutral H atom's. The spread is the share of the atoms over which the spin lies, by the participation ratio of their spins' sizes. The pattern's standard deviation is that in field of all the ESR lines together, resolved splittings included, from the couplings of all the cell's In, Ga and H, taken as those isotopes, over all directions, at a g of 2 and in a much greater field. It isn't one line's width, and where one nucleus gives most of it, ESR may see separate lines. In, Ga and Zn count as bonded to O within 2.65, 2.35 and 2.5 Å, and to H within 2.45, 2.2 and 2.25, and H to O within 1.3. Such a form is almost never the stable one, and many sites have none. Of about 2,100, 99% lay over the mean of the two neighbouring charges in HSE06, and a neutral H atom by 1.7 to 3.2 eV. In eight small radicals in r²SCAN, each element's largest principal values were on average within 3% of those of PySCF with all electrons. In another, whose spin lies in a p orbital of O, r²SCAN's isotropic part there was 50% too large, and HSE06's 4%. At a Zn with spin in its d shell, the core's term that is left out can exceed the isotropic coupling. In six defects' cells in r²SCAN, four k-points moved the largest isotropic coupling by at most 3%, though in three the gap closed, so a larger cell, which wasn't tried, might not hold the electron so. LAK's and HSE06's values are at r²SCAN's structure, and would differ at their own. No second code has repeated a film. Against the largest principal values at ten nuclei, of interstitial Zn in ZnSe, H in CaF₂, muonium in MgO and the radicals ZnH, GaO and InO, HSE06's median miss was 5%, with eight within 30%, which passes our bars of 15% and three quarters. r²SCAN's was 5%, and LAK's 6%. But the only Ga and In among them, in GaO and InO, were 46 and 68% too small in HSE06, 30 and 44% in r²SCAN, and 10 and 12% in LAK. We found no measured coupling of a vacancy, or in a film."], "members": [{"member": "cell 1, site 108", "note": "Its form relaxes to another structure in HSE06.", "r²SCAN": 16.3, "LAK": 16.2, "HSE06": 17.9}, {"member": "cell 1, site 117", "r²SCAN": 12.1, "LAK": 11.8, "HSE06": 14.6}, {"member": "cell 2, site 95", "note": "Its form relaxes to another structure in HSE06, and ionises.", "r²SCAN": 16.3, "LAK": 16.2, "HSE06": 17.9}, {"member": "cell 3, site 113", "note": "Its form relaxes to another structure in HSE06.", "r²SCAN": 10.4, "HSE06": 12.4}, {"member": "cell 4, site 104", "note": "Its form relaxes to another structure in HSE06.", "r²SCAN": 11.6, "LAK": 11.3, "HSE06": 14.3}, {"member": "cell 5, site 113", "note": "Its form relaxes to another structure in HSE06.", "r²SCAN": 5.2, "LAK": 5.1, "HSE06": 7.7}, {"member": "cell 5, site 116", "note": "Its form relaxes to another structure in HSE06, and ionises."}, {"member": "cell 6, site 147", "note": "Its form relaxes to another structure in HSE06, and ionises."}]}, {"quantity": "¹H's isotropic coupling at an H that isn't a hydroxyl's at charge 0 (with a neutral H atom or a hole on O), in MHz", "methods_and_checks": ["Plane-wave PAW DFT in VASP 6.6.1, with the potentials In_d, Ga_d_GW, Zn, O and H, at 450 eV, in a periodic amorphous cell of about 72 metal atoms, made self-consistent at the one k-point (¼, ¼, ¼). Each run begins with a rough one in PBEsol, which in a charged cell gives a BRMIX warning, as it starts from neutral atoms. Every run is a single point at a structure that r²SCAN relaxed in our DFT code, in a cell that a learned potential had quenched. A defect's structure is a minimum from a search about one site. It needn't be the lowest there, nor its charge the stable one. The cell has one defect for about 100 O, and a uniform background cancels any charge. Its O are matched to the perfect film's by the least movement, which also names any vacant site, and a distance from the defect is from the nearest of that site and its H. r²SCAN and LAK are meta-GGAs, and HSE06 is a screened hybrid. A hyperfine coupling, as ESR or ENDOR sees it, is between the cell's one unpaired electron and a nucleus, with the atoms at rest, scalar relativity and no spin–orbit coupling. It has an isotropic (Fermi contact) part and a dipolar one, and its principal values include both. The core's polarisation is included for O, and left out for the metals. The nuclear g-factors are 5.586 for ¹H, −0.758 for ¹⁷O, 1.231 for ¹¹⁵In, 1.344 for ⁶⁹Ga and 0.350 for ⁶⁷Zn, from PySCF's table. An atom's spin is that within its own sphere, so the atoms' spins add up to less than one, and H's small sphere holds only about 37% of a neutral H atom's. The spread is the share of the atoms over which the spin lies, by the participation ratio of their spins' sizes. The pattern's standard deviation is that in field of all the ESR lines together, resolved splittings included, from the couplings of all the cell's In, Ga and H, taken as those isotopes, over all directions, at a g of 2 and in a much greater field. It isn't one line's width, and where one nucleus gives most of it, ESR may see separate lines. In, Ga and Zn count as bonded to O within 2.65, 2.35 and 2.5 Å, and to H within 2.45, 2.2 and 2.25, and H to O within 1.3. Such a form is almost never the stable one, and many sites have none. Of about 2,100, 99% lay over the mean of the two neighbouring charges in HSE06, and a neutral H atom by 1.7 to 3.2 eV. In eight small radicals in r²SCAN, each element's largest principal values were on average within 3% of those of PySCF with all electrons. In another, whose spin lies in a p orbital of O, r²SCAN's isotropic part there was 50% too large, and HSE06's 4%. At a Zn with spin in its d shell, the core's term that is left out can exceed the isotropic coupling. In six defects' cells in r²SCAN, four k-points moved the largest isotropic coupling by at most 3%, though in three the gap closed, so a larger cell, which wasn't tried, might not hold the electron so. LAK's and HSE06's values are at r²SCAN's structure, and would differ at their own. No second code has repeated a film. Against the largest principal values at ten nuclei, of interstitial Zn in ZnSe, H in CaF₂, muonium in MgO and the radicals ZnH, GaO and InO, HSE06's median miss was 5%, with eight within 30%, which passes our bars of 15% and three quarters. r²SCAN's was 5%, and LAK's 6%. But the only Ga and In among them, in GaO and InO, were 46 and 68% too small in HSE06, 30 and 44% in r²SCAN, and 10 and 12% in LAK. We found no measured coupling of a vacancy, or in a film."], "members": [{"note": "Its form relaxes to another structure in HSE06.", "r²SCAN": 872.0, "LAK": 863.0, "HSE06": 944.0}, {"r²SCAN": 669.0, "LAK": 651.0, "HSE06": 812.0}, {"note": "Its form relaxes to another structure in HSE06, and ionises.", "r²SCAN": 910.0, "LAK": 903.0, "HSE06": 999.0}, {"note": "Its form relaxes to another structure in HSE06.", "r²SCAN": 582.0, "LAK": 574.0, "HSE06": 693.0}, {"note": "Its form relaxes to another structure in HSE06.", "r²SCAN": 646.0, "LAK": 633.0, "HSE06": 798.0}, {"note": "Its form relaxes to another structure in HSE06.", "r²SCAN": 284.0, "LAK": 275.0, "HSE06": 425.0}, {"note": "Its form relaxes to another structure in HSE06, and ionises."}, {"note": "Its form relaxes to another structure in HSE06, and ionises."}]}, {"quantity": "⁶⁷Zn's isotropic coupling at the metal with the most spin at charge 0 (with a neutral H atom or a hole on O), in MHz", "methods_and_checks": ["Plane-wave PAW DFT in VASP 6.6.1, with the potentials In_d, Ga_d_GW, Zn, O and H, at 450 eV, in a periodic amorphous cell of about 72 metal atoms, made self-consistent at the one k-point (¼, ¼, ¼). Each run begins with a rough one in PBEsol, which in a charged cell gives a BRMIX warning, as it starts from neutral atoms. Every run is a single point at a structure that r²SCAN relaxed in our DFT code, in a cell that a learned potential had quenched. A defect's structure is a minimum from a search about one site. It needn't be the lowest there, nor its charge the stable one. The cell has one defect for about 100 O, and a uniform background cancels any charge. Its O are matched to the perfect film's by the least movement, which also names any vacant site, and a distance from the defect is from the nearest of that site and its H. r²SCAN and LAK are meta-GGAs, and HSE06 is a screened hybrid. A hyperfine coupling, as ESR or ENDOR sees it, is between the cell's one unpaired electron and a nucleus, with the atoms at rest, scalar relativity and no spin–orbit coupling. It has an isotropic (Fermi contact) part and a dipolar one, and its principal values include both. The core's polarisation is included for O, and left out for the metals. The nuclear g-factors are 5.586 for ¹H, −0.758 for ¹⁷O, 1.231 for ¹¹⁵In, 1.344 for ⁶⁹Ga and 0.350 for ⁶⁷Zn, from PySCF's table. An atom's spin is that within its own sphere, so the atoms' spins add up to less than one, and H's small sphere holds only about 37% of a neutral H atom's. The spread is the share of the atoms over which the spin lies, by the participation ratio of their spins' sizes. The pattern's standard deviation is that in field of all the ESR lines together, resolved splittings included, from the couplings of all the cell's In, Ga and H, taken as those isotopes, over all directions, at a g of 2 and in a much greater field. It isn't one line's width, and where one nucleus gives most of it, ESR may see separate lines. In, Ga and Zn count as bonded to O within 2.65, 2.35 and 2.5 Å, and to H within 2.45, 2.2 and 2.25, and H to O within 1.3. Such a form is almost never the stable one, and many sites have none. Of about 2,100, 99% lay over the mean of the two neighbouring charges in HSE06, and a neutral H atom by 1.7 to 3.2 eV. In eight small radicals in r²SCAN, each element's largest principal values were on average within 3% of those of PySCF with all electrons. In another, whose spin lies in a p orbital of O, r²SCAN's isotropic part there was 50% too large, and HSE06's 4%. At a Zn with spin in its d shell, the core's term that is left out can exceed the isotropic coupling. In six defects' cells in r²SCAN, four k-points moved the largest isotropic coupling by at most 3%, though in three the gap closed, so a larger cell, which wasn't tried, might not hold the electron so. LAK's and HSE06's values are at r²SCAN's structure, and would differ at their own. No second code has repeated a film. Against the largest principal values at ten nuclei, of interstitial Zn in ZnSe, H in CaF₂, muonium in MgO and the radicals ZnH, GaO and InO, HSE06's median miss was 5%, with eight within 30%, which passes our bars of 15% and three quarters. r²SCAN's was 5%, and LAK's 6%. But the only Ga and In among them, in GaO and InO, were 46 and 68% too small in HSE06, 30 and 44% in r²SCAN, and 10 and 12% in LAK. We found no measured coupling of a vacancy, or in a film."], "members": [{"member": "cell 1, site 108, Zn 24 (5 O and 1 H)", "note": "Its form relaxes to another structure in HSE06.", "r²SCAN": -38.0, "LAK": -38.0, "HSE06": -35.0}, {"member": "cell 1, site 117, Zn 55 (4 O and 1 H)", "r²SCAN": -50.0, "LAK": -51.0, "HSE06": -62.0}, {"member": "cell 2, site 95, Zn 56 (4 O and 1 H)", "note": "Its form relaxes to another structure in HSE06, and ionises.", "r²SCAN": -48.0, "LAK": -49.0, "HSE06": -50.0}, {"member": "cell 3, site 113, Zn 25 (4 O and 1 H)", "note": "Its form relaxes to another structure in HSE06.", "r²SCAN": -31.0, "LAK": -32.0}, {"member": "cell 4, site 104, Zn 40 (3 O and 1 H)", "note": "Its form relaxes to another structure in HSE06.", "r²SCAN": -53.0, "LAK": -54.0, "HSE06": -65.0}, {"member": "cell 5, site 113, Zn 44 (4 O and 1 H)", "note": "Its form relaxes to another structure in HSE06.", "LAK": 27.0, "HSE06": 34.0}, {"note": "Its form relaxes to another structure in HSE06, and ionises."}, {"note": "Its form relaxes to another structure in HSE06, and ionises."}]}]}